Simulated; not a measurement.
{"formula": "Na2InF5", "space_group": "Cmcm", "property": "band gap", "method": {"name": "HSE06, without phonons or spin–orbit coupling, but for the values that name the coupling", "program": "dft"}, "notes": ["Coordinates of k are in the reciprocal axes of the conventional cell."], "values": {"band_gap_eV": 6.95, "gap_type": "indirect, but nearly direct", "valence_top_at": "zone-boundary point k = (0.5, 0.5, 0)", "conduction_bottom_at": "Γ", "least_direct_gap_eV": 6.96, "least_direct_gap_at": "Γ", "band_gap_with_spin_orbit_eV": 6.95}, "structure": {"cell": {"a": 4.175, "b": 11.259, "c": 10.963}, "sites": [["Na", "8f", 0, 0.1404, 0.0621], ["In", "4c", 0, 0.8248, 0.25], ["F", "4c", 0, 0.284, 0.25], ["F", "8f", 0, 0.0466, 0.62], ["F", "8f", 0, 0.2903, 0.6009]], "relaxed_in": "r²SCAN", "starting_structure": "a calculated one from the Open Quantum Materials Database"}, "ground_state": {"method": "r²SCAN", "program": "dft", "energy_above_hull_meV_per_atom": 27, "band_gap_eV": 5.63, "magnetic_order": "none"}, "notes_on_the_results": {"notes": ["Spin–orbit coupling doesn't change the gap in r²SCAN on this structure, and so is taken not to change HSE06's."], "on_the_method": {"known_error": "In our tests on 19 halides to which it gave over 6 eV, HSE06 was 2 eV narrower than the measured gap on average."}}, "run_times": {"this_property": ["HSE06 single point with band energies (16 atoms, 24 k-points, bands at 3 k-points): 16 s on 16 vCPUs (Intel Xeon).", "r²SCAN+SOC single point with band energies (16 atoms, 48 k-points, with a search for the band edges over many further k-points): 40 s on 16 vCPUs (Intel Xeon).", "Together these used 15 vCPU-minutes.", "Of these, the runs added for a study of the band edges with spin–orbit coupling (methods run: r²SCAN+SOC) used 11 vCPU-minutes.", "A calculation may also rest on runs that weren't added for it."]}}